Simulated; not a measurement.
{"formula": "Hf9W4S", "space_group": "P6_3/mmc", "property": "Bader charges", "method": {"name": "r²SCAN, with Bader's analysis of the density", "program": "our DFT code", "known_error": "In our tests on over 100 crystals, our DFT code's and VASP's mean charges of an element differed by 0.01 e in the median, and by about 0.3 e at most, in perchlorates, where our DFT code's match a calculation with all the electrons."}, "notes": ["Sites are numbered by element in the order of the structure's list, and are given only where an element's atoms differ by 0.05 e or more.", "A Bader charge is not an oxidation state: in a salt it's usually smaller, and in an alloy it also counts how the atoms share the space.", "Our own script averages the atoms' charges, and gives any maximum of the density on a bond between two like atoms of a non-metal or metalloid to those atoms.", "Electrons between the atoms, as in an electride, count as an atom's unless the density has a maximum there.", "The values leave out spin–orbit coupling."], "values": {"mean_charges_e": {"Hf": 0.87, "W": -1.53, "S": -1.73}, "charges_of_unlike_sites_e": {"Hf1": 0.61, "Hf2": 1.0, "W1": -0.86, "W2": -1.76}, "mean_basin_volumes_Å3": {"Hf": 18.3, "W": 23.1, "S": 21.9}}, "structure": {"cell": {"a": 8.678, "c": 8.552}, "sites": [["Hf", "6h", 0.5446, 0.0892, 0.25], ["Hf", "12k", 0.1956, 0.3912, 0.0516], ["W", "2a", 0, 0, 0], ["W", "6h", 0.8896, 0.7792, 0.25], ["S", "2c", "1/3", "2/3", 0.25]], "relaxed_in": "r²SCAN", "starting_structure": "a calculated one from the Materials Project"}, "ground_state": {"method": "r²SCAN", "program": "our DFT code", "energy_above_hull_meV_per_atom": 14, "magnetic_order": "none"}, "run_times": {"this_property": ["Our DFT code, r²SCAN single point with Bader charges (28 atoms, 6×6×6 k-mesh): 1.7 min on 16 vCPUs (AMD EPYC)."]}}